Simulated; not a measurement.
{"formula": "Na4PbO4", "space_group": "P-1", "property": "relaxed structure and formation energy", "method": {"name": "r²SCAN", "program": "our DFT code", "known_error": "On oxides and halides in our tests, it missed measured formation enthalpies by 0.07 eV per atom and volumes by 1% on average. Its competing phases and elements may have used any of our builds. Put on one zero, their energies agreed within 0.13 meV per atom in nine of ten, but about one magnetic run in fifty ended in another state."}, "notes": ["A learned potential took the relaxation's first steps, and DFT finished it. No distortion of lower symmetry was looked for, except any that an order of spins or orbitals brings, so the crystal may be unstable against one.", "The values with spin–orbit coupling rest on a further run, with no atom moved. All the others leave it out. In our tests on six compounds, our DFT code and VASP differed by 0.01 eV per atom on average in the coupling's effect on the formation energy.", "The hull is built from a list of measured and predicted phases of these elements, in the same method. Most of those were relaxed by a learned potential and then loosely by DFT, which in a few left the potential's cell as it was.", "Without spin–orbit coupling, which lowers free atoms of Tl, Pb, Bi and Po, the cohesive energy is too high.", "A label such as Na1 counts that element's sites, in the structure's order.", "The formation energy is relative to bcc Na, fcc Pb and O₂ molecules.", "The gap in r²SCAN is typically 20 to 30% too narrow, by our tests."], "caution": "Some of these results are doubtful; see the notes after them.", "structure": {"cell": {"a": 5.931, "b": 5.936, "c": 8.965, "alpha": 70.93, "beta": 82.49, "gamma": 68.76}, "sites": [["Na", "2i", 0.2214, 0.1121, 0.2054], ["Na", "2i", 0.2357, 0.9808, 0.5677], ["Na", "2i", 0.2461, 0.564, 0.4086], ["Na", "2i", 0.2518, 0.7481, 0.9949], ["Pb", "2i", 0.225, 0.3389, 0.7709], ["O", "2i", 0.0107, 0.1155, 0.8041], ["O", "2i", 0.0147, 0.685, 0.6225], ["O", "2i", 0.3419, 0.348, 0.9734], ["O", "2i", 0.4915, 0.1996, 0.6146]], "relaxed_in": "r²SCAN", "before_relaxation": {"source": "a calculated one from the Materials Project", "space_group": "P-1", "cell": {"a": 5.922, "b": 5.928, "c": 8.952, "alpha": 70.92, "beta": 82.59, "gamma": 68.74}, "sites": [["Na", "2i", 0.2209, 0.112, 0.2056], ["Na", "2i", 0.2356, 0.9823, 0.5674], ["Na", "2i", 0.2458, 0.5651, 0.4087], ["Na", "2i", 0.2511, 0.7489, 0.9945], ["Pb", "2i", 0.2259, 0.3391, 0.7714], ["O", "2i", 0.0094, 0.1165, 0.8043], ["O", "2i", 0.0159, 0.6869, 0.6221], ["O", "2i", 0.3423, 0.3475, 0.9751], ["O", "2i", 0.492, 0.1991, 0.6142]]}}, "values": {"formation_energy_eV_per_atom": -1.431, "energy_above_hull_meV_per_atom": 22, "cohesive_energy_eV_per_atom": 3.49, "band_gap_eV": 1.81, "gap_is_direct": true, "least_direct_gap_eV": 1.81, "density_g_per_cm3": 4.34, "volume_Å3_per_atom": 15.45, "magnetic_order": "none", "formation_energy_with_spin_orbit_eV_per_atom": -1.412, "band_gap_with_spin_orbit_eV": 1.82, "least_direct_gap_with_spin_orbit_eV": 1.82, "dimensions_of_bonding": 3, "is_polar": false, "nearest_neighbours_Å": {"Pb–O": 2.05, "Na–O": 2.28}, "neighbours": {"Na1": "4 O (1 at 2.28, 2 at 2.29 and 1 at 2.33 Å) [NaO₄ tetrahedron, angles 97 to 120°]", "Na2 and Na3": "5 O at 2.32 to 2.59 Å [NaO₅ square pyramid]", "Na4": "4 O at 2.30 to 2.38 Å [NaO₄, with angles of 88 to 124°]", "Pb": "4 O (1 at 2.05, 2 at 2.08 and 1 at 2.09 Å) [PbO₄ tetrahedron, angles 102 to 117°]", "O1, O2 and O4": "1 Pb at 2.08 to 2.09 Å and 5 Na at 2.28 to 2.59 Å", "O3": "1 Pb at 2.05 Å and 3 Na (1 at 2.29, 1 at 2.30 and 1 at 2.31 Å)"}, "shortest_distances_of_other_pairs_Å": {"Na–Pb": 3.09, "Na–Na": 3.09}, "lowest_mixture_of_other_formulas": [{"formula": "Na6PbO5", "space_group": "I4mm", "share_of_atoms": 0.667, "formation_energy_eV_per_atom": -1.433, "structure_is_from": "the Materials Project"}, {"formula": "Na2PbO3", "space_group": "C2/c", "share_of_atoms": 0.333, "formation_energy_eV_per_atom": -1.494, "structure_is_from": "the Materials Project"}], "energy_above_that_mixture_meV_per_atom": 22}, "notes_on_the_results": {"notes": ["Through its 4 to 5 O, each Na shares edges with 2 to 7 Na and 0 to 2 Pb, and corners with 6 to 8 Na (Na–O–Na 88 to 171°) and 1 to 4 Pb. Through its 4 O, Pb shares edges with 3 Na, and corners with 12 Na.", "Learned potentials relaxed some other structures of this formula and put them higher, and DFT didn't calculate them, so one may still be lower. The nearest is in space group Cmcm, and is estimated to lie about 15 meV per atom higher.", "The relaxed crystal is itself among the listed phases, one from the Materials Project, and the Materials Project or the COD lists a sample in its space group.", "No moments survive from a start with parallel spins.", "The band gap is direct, at Γ."]}, "run_times": {"relaxation_and_ground_state": ["The learned potential PET-MAD, first guess at the structure, which DFT may not use (18 atoms): 7 s on 4 vCPUs (AMD EPYC).", "Our DFT code, r²SCAN single point, 2 runs (18 atoms): 12 s (32 k-points, spin-polarised) and 13 s (168 k-points) on 16 vCPUs (AMD EPYC).", "Our DFT code, r²SCAN single point (18 atoms, 24 k-points): 12 s on 4 vCPUs (AMD EPYC).", "Our DFT code, r²SCAN relaxation (18 atoms, 32 k-points, 4 steps): 10 s on 16 vCPUs (AMD EPYC).", "Our DFT code, r²SCAN single point with band energies (18 atoms, 32 k-points, bands at 144 k-points): 17 s on 16 vCPUs (AMD EPYC).", "Our DFT code, r²SCAN single point with band energies (18 atoms, 32 k-points, bands at 7 k-points): 14 s on 4 vCPUs (AMD EPYC).", "Our DFT code, r²SCAN+SOC single point with band energies (18 atoms, 24 k-points, bands at 13 k-points): 13 s on 16 vCPUs (AMD EPYC).", "Together these used 20 vCPU-minutes."]}}